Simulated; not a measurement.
{"formula": "BaMnMo2O8", "space_group": "R-3", "property": "electric field gradients and quadrupole couplings", "method": {"name": "r²SCAN+U (U = 1.7 eV on Mn and 2.7 eV on Mo)", "program": "dft", "known_error": "In our tests on 74 crystals, none a known magnet or with a U, 83 quadrupole couplings lay typically 10% from the measured ones, but small ones can be far off, and in four salts with nearly degenerate d orbitals Fe's Mössbauer splittings were mostly 1.6 to 3 times too large."}, "notes": ["The gradients are for atoms at rest. Vzz is the tensor's principal value of largest size. A coupling is the size of eQVzz/h, for the isotope's tabulated quadrupole moment Q (Stone, IAEA, INDC(NDS)-0833, 2021). A site's number counts its element's sites in the structure's order.", "The gradients are those of the magnetic state, whose order, uneven filling of the orbitals or slight distortion can give a site a gradient or an asymmetry that the structure's symmetry forbids. Where it makes a site's atoms differ, the largest is given. An NQR line leaves out the hyperfine field of that order, which would split it.", "The remaining notes are on the crystal's structure and ground state.", "In our tests on oxides of divalent Mn or Ni, the gap in r²SCAN with a U was mostly too narrow, by up to 1.8 eV.", "r²SCAN+U can choose the wrong magnetic order, or give one to a crystal that really has none."], "caution": "Some of these results are doubtful; see the notes after them.", "values": {"sites": {"Ba": {"Vzz_1e21_V_per_m2": -2.7, "asymmetry": 0.0, "isotope": "137Ba", "quadrupole_coupling_size_MHz": 15.4, "highest_NQR_line_MHz": 7.7}, "Mn": {"Vzz_1e21_V_per_m2": -0.182, "asymmetry": 0.01, "Vzz_axis": "along c", "isotope": "55Mn", "quadrupole_coupling_size_MHz": 1.45, "highest_NQR_line_MHz": 0.436}, "Mo": {"Vzz_1e21_V_per_m2": 10.3, "asymmetry": 0.0, "isotope": "95Mo", "quadrupole_coupling_size_MHz": 5.46, "highest_NQR_line_MHz": 1.64}, "O1": {"Vzz_1e21_V_per_m2": 1.04, "asymmetry": 0.0, "isotope": "17O", "quadrupole_coupling_size_MHz": 0.645, "highest_NQR_line_MHz": 0.194}, "O2": {"Vzz_1e21_V_per_m2": -2.26, "asymmetry": 0.89, "isotope": "17O", "quadrupole_coupling_size_MHz": 1.4, "highest_NQR_line_MHz": 0.376}}}, "structure": {"cell": {"a": 5.277, "c": 22.092}, "sites": [["Ba", "3a", 0, 0, 0], ["Mn", "3b", 0, 0, 0.5], ["Mo", "6c", 0, 0, 0.243], ["O", "6c", 0, 0, 0.3227], ["O", "18f", 0.0015, 0.3263, 0.2228]], "relaxed_in": "r²SCAN+U (U = 1.7 eV on Mn and 2.7 eV on Mo)", "starting_structure": "a calculated one from the Alexandria database"}, "ground_state": {"method": "r²SCAN+U", "program": "dft", "energy_above_hull_meV_per_atom": 81, "magnetic_order": "antiferromagnetic"}, "notes_on_the_results": {"notes": ["By Löwdin's projections, Mn's d orbitals hold 5.17 electrons, and dxy + dx²−y² − (dxz + dyz)/2 − dz² is 0.00, with z along the axis of Vzz. These counts move charge from anions to cations, so they compare only between sites with like neighbours, and to about 0.03 electron. A positive imbalance makes Vzz more positive, but uneven p orbitals, which aren't counted, often outweigh it.", "Where the asymmetry is near 1, Vzz's sign and axis say little."]}, "run_times": {"this_property": ["r²SCAN+U single point with electric field gradients (24 atoms, 128 k-points, spin-polarised): 35 s on 16 vCPUs (AMD EPYC).", "r²SCAN+U single point (24 atoms, 128 k-points, spin-polarised): 45 s on 16 vCPUs (AMD EPYC).", "Together these used 21 vCPU-minutes."]}}